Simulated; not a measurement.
{"molecule": "InMe2(SiMe3)", "what": "The cross section and rate for the ionisation of dimethyl(trimethylsilyl)indium by electrons, with its polarisability, in the gas", "formula": "C5H15InSi", "ligands": {"Me": "methyl", "SiMe3": "trimethylsilyl"}, "about": "Each species is calculated as one molecule in vacuum, in its lowest form found. Molecules are chosen to fill series, and some have never been made.", "series": ["The ions of MMe2(SiMe3), in the gas", "The ions of In(SiMe3)X2, in the gas", "The ions of InMe2X, in the gas"], "method": {"structure": "The lowest form found of the neutral, a singlet, from starts that the learned potential OrbMol-v2 proposed. It was relaxed in ωB97X-D3(BJ), in PySCF.", "cross_section": "The binary-encounter-Bethe (BEB) model of Kim and Rudd (Phys. Rev. A 50, 3954), a formula with no fitted constant, on the binding and kinetic energies of Hartree–Fock orbitals from PySCF 2.15.1. Those are in def2-TZVP. The level with the largest share (98%) of the orbital that ωB97X-D3(BJ)'s ion lacks is moved to ωB97M-V's vertical ionisation energy, as is any that lies above that, and the others keep Hartree–Fock's energies, which are often too deep. The rates depend strongly on those levels, so they're rougher than the peak. It's the total over all the ions that a collision gives, but leaves out excitation followed by autoionisation. Orbitals of like energies are listed together. Atoms beyond Ne have that basis uncontracted, and SBKJC core potentials, after Huo and Kim (Chem. Phys. Lett. 319, 576). Ionisation from those cores is left out.", "on_G₀W₀'s_levels": "The same sum, on ωB97X-D3(BJ)'s orbitals in that basis, with their binding energies from PySCF's G₀W₀ (density-fitted, by analytic continuation), and with no level moved. Each estimates a band of the photoelectron spectrum, without spin–orbit coupling, though beyond about 20 eV a real band often breaks up into satellites. Levels that DFT puts deeper than 40 eV only keep DFT's energies, and are marked so. A level's make-up is Löwdin's, in the free atoms' orbitals.", "dipole_and_polarisability": "ωB97M-V without its VV10 term, in PySCF, with all electrons in x2c-TZVPPall and diffuse functions. The polarisability is the electronic part alone, from the dipole in small static fields."}, "checks_against_measurements": ["On 13 measured peak cross sections of main-group molecules (etchants, CO2 and halides of Si, Ga, Ge and Sn), BEB on Hartree–Fock's levels is off by a mean of 1.54 Å² (20.6%), and it misses the limits that were set beforehand (20% in values, 50% in their differences, and 85% of those with the right sign). Its mean signed error is -9.8%, and its largest is 3.71 Å². Its differences between related molecules are 38% off, and 10 of the 11 that are clearly not zero have the right sign. On those 13, BEB on G₀W₀'s levels is off by 22.7%, and misses the limits too. On 7 more (alcohols, oxides of nitrogen and C2H2), which are too few to judge, the two are off by 12.5% and 20.6%, or 16.1% and 19.5% with a rough value for SiMe4.", "The rates, and the cross sections away from the peak, aren't checked.", "On 240 measured photoelectron bands up to 20 eV, of 50 small closed-shell molecules with no metal (matched in order), G₀W₀ is off by a mean of 0.24 eV (1.6%) and at most 1.0 eV, which passes the limit of 3% that was set beforehand. On 58 measured first bands of closed shells, many with heavy atoms, G₀W₀ is off by a mean of 0.15 eV (1.3%) and at most 0.5 eV, which passes the limit of 3% that was set beforehand. Radicals' aren't checked.", "On 16 measured polarisabilities (of hydrides, halides, three metallocenes and OsO4), ωB97M-V is off by a mean of 0.31 Å³ (3.6%), which passes the limit of 6% that was set beforehand, as do its trends. It had no case like this one, so this counts as unchecked."], "vertical_ionisation_energy_eV": {"ωB97M-V": 8.09, "PBE0-D3(BJ)": 7.86, "r²SCAN-D4": 7.73, "B2GP-PLYP-D3(BJ)": 7.99, "CCSD(T)": 8.14}, "Hartree–Fock_orbitals_[binding_eV,kinetic_eV,electrons]": [[8.6, 25.1, 2, "moved to the ionisation energy"], [9.6, 31.2, 2], [11.7, 28.1, 4], [13.1, 23.7, 2], [14.3, 25.6, 10], [14.6, 25.6, 4], [15.2, 23.9, 4], [15.5, 22.4, 2], [17.0, 19.0, 2], [24.2, 40.3, 4], [25.0, 33.0, 4], [26.1, 31.6, 2], [27.2, 117.5, 10], [96.5, 89.6, 6], [143.8, 59.7, 2], [304.7, 435.9, 10]], "BEB_cross_section_Å²": {"10 eV": 0.56, "12 eV": 1.42, "15 eV": 3.41, "20 eV": 8.69, "30 eV": 15.8, "50 eV": 21.5, "70 eV": 22.5, "100 eV": 21.7, "200 eV": 17.0, "500 eV": 9.99, "1000 eV": 6.07}, "its_peak": {"eV": 71, "Å²": 22.5}, "BEB_rate_coefficient_for_Maxwellian_electrons_m³_per_s": {"kT = 2 eV": {"value": 8.1e-16, "with_the_methods'_highest_and_lowest_ionisation_energies": [7.9e-16, 9.5e-16]}, "kT = 3 eV": {"value": 5.5e-15, "with_the_methods'_highest_and_lowest_ionisation_energies": [5.4e-15, 6e-15]}, "kT = 5 eV": {"value": 3.2e-14, "with_the_methods'_highest_and_lowest_ionisation_energies": [3.2e-14, 3.4e-14]}, "kT = 10 eV": {"value": 1.6e-13, "with_the_methods'_highest_and_lowest_ionisation_energies": [1.6e-13, 1.6e-13]}}, "on_G₀W₀'s_levels": {"G₀W₀_levels_[binding_eV,kinetic_eV,electrons,make-up]": [[8.3, 26.4, 2, "31% C 2p, 31% Si 3p"], [9.0, 32.4, 2, "76% C 2p"], [10.8, 28.7, 4, "68% C 2p"], [12.4, 24.7, 2, "51% C 2p, 31% In 5s"], [13.4, 26.3, 10, "58% C 2p, 38% H 1s"], [13.8, 26.1, 4, "59% C 2p, 37% H 1s"], [14.3, 24.2, 4, "59% C 2p, 34% H 1s"], [14.5, 22.4, 2, "56% C 2p, 30% H 1s"], [15.5, 19.4, 2, "47% C 2p, 27% Si 3s"], [21.0, 46.9, 2, "43% C 2s, 36% H 1s"], [21.4, 42.1, 2, "45% C 2s, 36% H 1s"], [21.9, 34.0, 4, "51% C 2s, 38% H 1s"], [22.9, 60.9, 2, "34% In 4d, 33% C 2s"], [23.2, 86.1, 2, "64% In 4d"], [23.6, 120.7, 4, "99% In 4d"], [23.7, 108.2, 4, "88% In 4d"], [84.4, 89.9, 6, "100% In 4p", "DFT's"], [127.5, 60.5, 2, "98% In 4s", "DFT's"], [278.8, 435.5, 10, "99% C 1s", "DFT's"]], "BEB_cross_section_Å²": {"10 eV": 0.582, "12 eV": 1.65, "15 eV": 4.41, "20 eV": 10.3, "30 eV": 18.2, "50 eV": 24.2, "70 eV": 25.1, "100 eV": 24.0, "200 eV": 18.8, "500 eV": 10.9, "1000 eV": 6.63}, "its_peak": {"eV": 68, "Å²": 25.1}, "BEB_rate_coefficient_for_Maxwellian_electrons_m³_per_s": {"kT = 2 eV": 9.2e-16, "kT = 3 eV": 6.5e-15, "kT = 5 eV": 3.8e-14, "kT = 10 eV": 1.9e-13}, "agreement": "Its first level, at 8.25 eV, is 2% above ωB97M-V's vertical ionisation energy. Its peak is 11% above that on Hartree–Fock's levels, and its rate at kT = 3 eV is 18% above theirs."}, "in_ωB97M-V": {"dipole_moment_D": 0.77, "mean_polarisability_Å³": 20.0}, "atoms_in_ωB97X-D3(BJ)_Å": "In 0.000 0.000 0.000; C -1.526 -1.467 0.435; H -1.227 -2.081 1.301; H -1.735 -2.139 -0.411; H -2.465 -0.958 0.710; C 0.522 1.216 1.707; H 1.290 1.971 1.482; H 0.894 0.575 2.524; H -0.373 1.735 2.089; C 2.459 1.486 -2.306; Si 1.035 0.257 -2.315; C 1.678 -1.403 -2.929; C -0.268 0.864 -3.534; H 3.263 1.162 -1.625; H 2.124 2.482 -1.974; H 2.893 1.593 -3.315; H 2.473 -1.797 -2.275; H 0.872 -2.154 -2.968; H 2.098 -1.305 -3.944; H 0.163 0.955 -4.545; H -0.662 1.853 -3.248; H -1.118 0.166 -3.592", "run_times": ["ωB97X-D3(BJ) relaxations of a neutral species, with its vibrations, and its single points in four functionals and with spin–orbit coupling, and its ions at that structure, its Hartree–Fock orbitals and its dipole in small fields, in PySCF (22 atoms): 933 s on 8 vCPUs (AMD EPYC).", "ωB97X-D3(BJ) single points of a neutral and its cation, with the neutral's Hartree–Fock orbitals and G0W0 levels, in PySCF (22 atoms): 201 s on 8 vCPUs (AMD EPYC)."]}